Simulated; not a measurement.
{"formula": "MnPt", "space_group": "P4/mmm", "property": "dilute substitutional solute", "of": {"solute": "Co"}, "method": {"name": "r²SCAN supercell, relaxed in a fixed cell and corrected for its strain", "program": "dft", "known_error": "In pure non-magnetic metals, plain r²SCAN missed 22 measured heats of solution by 0.13 eV on average and up to 0.5, 32 changes of volume by 0.6 Å³ and up to 3.8, with transition metals' the worst, and 18 bindings with a vacancy by 0.07 eV and up to 0.2, and all three heats at saturation were 0.3 to 0.7 eV too high; no compound was checked; no magnet was checked in this functional."}, "notes": ["One atom of Co took the place of one of Mn or Pt in an antiferromagnetic supercell of 48 atoms that repeats every 9.3 Å, and the atoms were relaxed in the fixed cell. Each of two unlike sites was calculated.", "No site between the atoms was calculated. Each relaxation kept its starting symmetry, so a lower form with less would have been missed. Zero-point motion and the entropy of vibrations are left out.", "The values leave out spin–orbit coupling.", "The remaining notes are on the crystal's structure and ground state.", "r²SCAN can give a metal moments that are too large, or that the real one lacks, and can choose the wrong order.", "r²SCAN's large moments on Mn made several metals' volumes over 5% too large in our tests."], "structure": {"cell": {"a": 2.834, "c": 3.659}, "sites": [["Mn", "1a", 0, 0, 0], ["Pt", "1d", 0.5, 0.5, 0.5]], "relaxed_in": "r²SCAN", "starting_structure": "a measured one from the Crystallography Open Database"}, "values": {"replaces": "Mn", "heat_of_solution_from_its_element_eV": 0.06, "chemical_potential_of_the_replaced_atom_for_that_heat_from_its_element_eV": -1.23, "heat_of_solution_at_saturation_eV": 0.12, "change_of_volume_Å3_per_solute_atom": -1.8, "solute_moment_μB": 2.2}, "ground_state": {"method": "r²SCAN", "program": "dft", "energy_above_hull_meV_per_atom": 0, "magnetic_order": "antiferromagnetic"}, "notes_on_the_results": {"notes": ["Its heat of solution on Mn is 0.06 eV, counted from ferromagnetic fcc Co (space group Fm-3m, lower in r²SCAN than its usual form). That is for the growth of the host that favours the solute most, with a chemical potential, counted from the element at 0 K, of −1.23 eV for Mn, in equilibrium with solid Mn₃Pt₅ (structure by analogy). It would be 0.36 eV on Pt, in the growth that favours each. At saturation the heat on Mn is 0.12 eV, with chemical potentials, counted from the elements at 0 K, of −0.06 eV for Co and −1.23 eV for Mn, in equilibrium with solid Mn₃Pt₅ (structure by analogy) and solid Co₃Pt from the Materials Project. The higher that is, the less dissolves. r²SCAN puts the magnetic metal Co too low in energy beside many of its compounds, so a heat that is counted from it may be some tenths of an eV too high, above all where the solute loses its moment.", "Relaxing moves the nearest atoms: 8 Pt by under 0.01 Å on average; 4 Mn by 0.02 Å inwards on average. By the cell's stress and the host's bulk modulus, each atom of Co would shrink the crystal by 1.8 Å³, or 12% of a mean atom's volume. The Co has a moment of 2.22 μB. A real solute's may fluctuate or be screened, which this calculation can't show, and its size and heat depend on it."]}, "run_times": {"this_property": ["Choice of a supercell: 3 s on 16 vCPUs (Intel Xeon).", "r²SCAN single point, 3 runs (4 atoms, 2,592 k-points, spin-polarised): 36 to 39 s each on 4 vCPUs (AMD EPYC), summing to 1.9 min.", "r²SCAN single point, 6 runs (48 atoms, spin-polarised): from 79 s (3×3×3 k-mesh) to 6.8 min (216 k-points) on 16 vCPUs (AMD EPYC), summing to 19 min.", "r²SCAN relaxation in a fixed cell, 5 runs (48 atoms, 3×3×3 k-mesh, spin-polarised): from 68 s (3 steps) to 3.9 min (6 steps) on 16 vCPUs (AMD EPYC), summing to 11 min.", "Together these used 8.0 vCPU-hours.", "Its runs, timed or not, include those on the perfect crystal, but not any shared ones behind its elements' energies and its competing phases."]}}